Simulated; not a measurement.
{"formula": "Zn(C2NF3)2(AsF6)2", "space_group": "P2_1/c", "property": "effective masses", "method": {"name": "r²SCAN+rVV10 without spin–orbit coupling or phonons, as the bare bands' conductivity masses, averaged over each edge's carriers at 300 K", "program": "The DFT code and BoltzTraP2 26.3.1", "known_error": "We have no test on bands as narrow as its holes', whose masses depend strongly on the functional, and whose real carriers often hop as small polarons, while in our tests the electrons' masses of 12 semiconductors were 8% off HSE06's."}, "notes": ["The layers lie in the bc plane.", "A carrier's mass is the harmonic mean over directions.", "The distance to the next band is the least at one k-point, among the states within 0.1 eV of the edge.", "A density-of-states mass gives the effective density of states at 300 K, and can lie under the conductivity mass where a band isn't parabolic.", "Values are capped at 50 mₑ. A heavier mass is only rough, and the interpolation's noise can make it far too light.", "The remaining notes are on the crystal's structure and ground state.", "The gap of a halide in r²SCAN+rVV10 is typically 25 to 35% too narrow, by our tests."], "structure": {"cell": {"a": 10.945, "b": 6.428, "c": 10.304, "beta": 103.04}, "sites": [["Zn", "2a", 0, 0, 0], ["C", "4e", 0.2604, 0.2073, 0.0823], ["C", "4e", 0.3954, 0.2395, 0.6378], ["As", "4e", 0.1912, 0.7544, 0.2989], ["N", "4e", 0.1594, 0.1581, 0.0385], ["F", "4e", 0.0546, 0.688, 0.3583], ["F", "4e", 0.0869, 0.7227, 0.6384], ["F", "4e", 0.1628, 0.4887, 0.8278], ["F", "4e", 0.2065, 0.4951, 0.263], ["F", "4e", 0.2823, 0.7233, 0.4562], ["F", "4e", 0.3165, 0.6786, 0.7326], ["F", "4e", 0.4189, 0.0513, 0.5976], ["F", "4e", 0.4193, 0.2461, 0.7695], ["F", "4e", 0.4655, 0.1217, 0.093]], "relaxed_in": "r²SCAN+rVV10", "starting_structure": "a calculated one from the Materials Cloud three-dimensional crystals database, as copied in the data set Massive Atomic Diversity"}, "values": {"electron_mass_mₑ": 2.1, "electron_masses_by_direction_mₑ": {"along c": 1.4, "along b": 1.5, "normal to the bc plane": "over 50"}, "electron_mass_within_layers_mₑ": 1.4, "electron_density_of_states_mass_mₑ": 2.9, "effective_density_of_conduction_states_at_300_K_per_cm3": 1.3e+20, "conduction_bottom_at": "Γ", "distance_to_the_next_conduction_band_eV": 0.09, "hole_mass_mₑ": 20, "hole_masses_by_direction_mₑ": {"along c": 11, "along b": 18, "normal to the bc plane": "over 50"}, "hole_mass_within_layers_mₑ": 14, "hole_density_of_states_mass_mₑ": 11, "effective_density_of_valence_states_at_300_K_per_cm3": 9.4e+20, "valence_top_at": "Γ", "distance_to_the_next_valence_band_eV": 0.0}, "ground_state": {"method": "r²SCAN+rVV10", "program": "dft", "energy_above_hull_meV_per_atom": 150, "magnetic_order": "none"}, "notes_on_the_results": {"notes": ["Electrons, whose edge lies at Γ: 1.35 mₑ along c, 1.51 along b and 750 normal to the bc plane, with a harmonic mean of 2.14. Within the layers the mass runs from 1.35 mₑ along c to 1.51 along b, with a harmonic mean of 1.43. Their density-of-states mass, with all bands and valleys, is 2.94 mₑ. At the edge's own wavevector, the next band lies 0.15 eV higher. Among the states within 0.1 eV of the edge, that vertical distance falls to about 0.09 eV.", "Holes, whose edge lies at Γ: 10.7 mₑ along c, 18.1 along b and 590 normal to the bc plane, with a harmonic mean of 20.0. Within the layers the mass runs from 10.7 mₑ along c to 18.1 along b, with a harmonic mean of 13.5. Their density-of-states mass, with all bands and valleys, is 11.2 mₑ. At the edge's own wavevector, the next band lies 0.13 eV lower. Among the states within 0.1 eV of the edge, that vertical distance falls to zero."]}, "run_times": {"this_property": ["r²SCAN+rVV10 single point with band energies, 5 runs (54 atoms, 18 k-points): from 22 s (bands at 28 k-points) to 2.6 min (bands at 320 k-points) on 16 vCPUs (AMD EPYC), summing to 7.8 min.", "BoltzTraP2, band interpolation and Boltzmann transport (54 atoms, 20 bands, 335 irreducible k-points): 5 s on 4 vCPUs (AMD EPYC).", "Together these used 2.1 vCPU-hours."]}}